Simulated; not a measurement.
{"property": "formation energy and charge levels of a defect in a 2D semiconductor or insulator", "host": "monolayer InSe (GaSe type)", "formula": "InSe", "defect": "Be on a site of In", "symbol": "Be_In", "series": ["Atoms on a site of In, in monolayer InSe, with what is put in changing", "Monolayers with Be on the site of a cation, with the host changing"], "method": "Plane-wave PAW DFT in our DFT code, on a free-standing monolayer that repeats only in its plane, with no symmetry and no vibrations. r²SCAN+rVV10 made 70 rough relaxations in a cell of 36 sites at one k-point, from different sites, remade bonds, random moves and net spins, and from the lowest neutral shapes among 120 relaxations in the learned potential PET-MAD and in another. r²SCAN+rVV10 relaxed the lowest few at each charge in the main cell of 144 sites at Γ, and HSE06, which has no dispersion here, relaxed the lowest few of those, and each charge's shape at the next. r²SCAN+rVV10 also tried HSE06's lowest. rev-vdW-DF2 relaxed only r²SCAN+rVV10's lowest, or failing that HSE06's. Each of these three functionals has its own lattice, which is held. Forces were brought under 0.025 eV/Å. The charges from −2 to +2 were tried. The screened hybrid is a single point on HSE06's structure. It is r²SCAN with a share of exact exchange that follows the sheet's calculated screening, from 14% at short range to 100% at long range. Spin–orbit coupling is only in the values that name it, which are single points with any moment along the normal. Each listed charge's lowest state in the main cell was tested by our DFT code's search for lower electronic states. A charged cell is corrected to a lone defect by our own form of the dielectric-slab correction (after Komsa and others, Phys. Rev. X 4, 031044), with r²SCAN+rVV10's static polarisabilities and the far atoms' potentials.", "lab_check_and_known_error": "This kind missed its lab check for levels, sites and ionisation energies, and passed it for the type of doping. The levels were measured by tunnelling in Mo and W dichalcogenides on substrates, while these sheets are free, and are themselves uncertain by 0.1 to 0.35 eV. With spin–orbit shifts added, HSE06's one-electron levels missed 21 measured depths by 0.30 eV on average (14% of the gap, against a mark of 10%), mostly by being shallower, and ordered 87% of clearly different pairs rightly. Its charge transition levels missed 12 by 0.29 eV (15%), the screened hybrid's by 0.27 (14%), and both ordered only 55% rightly. HSE06 had the measured type of doping in 24 of 26 cases, and the site, shape or spin in 10 of 14, some of them measured on thicker crystals, and two hosts' ionisation energies missed by 3% on average. Before doubtful measurements were set aside those were 25 of 29, 10 of 15 and, for three hosts, 6%. No formation energy was checked against a measurement. In r²SCAN+rVV10, and mostly in Mo and W dichalcogenides, a cell about twice as large moved formation energies and levels by 0.02 eV on average (under 1% of the mean energy or gap), though a shallow carrier's can move by 0.2. In that functional VASP repeated 49 formation energies to 0.02 eV on average (0.7% of their mean size), and 99 levels to under 0.01 eV (0.3% of the gap). In 59 cases from across this kind, a search with three times the starts found an HSE06 state that was over 0.1 eV lower (4% of a typical gap) at 10 of 195 charges, by up to 0.85 eV, though at none in a Mo or W dichalcogenide.", "definitions": "A defect counts as named while its guests stay near their sites and no other atom leaves its own by most of a bond. Other defects of the same atoms, such as swaps, weren't searched in full. Charge transition levels are thermodynamic, between the lowest shapes and spins found at each charge, and include the weakly screened energy of charging a sheet in vacuum. Of the band gaps, only the screened hybrid's and G₀W₀'s have that energy too, so a level just beyond another method's edge (a negative depth) can be inside a free sheet's gap. The screened hybrid's depths can be a few tenths of an eV too large, as its gap is mostly wider than G₀W₀'s and lacks spin–orbit coupling. A substrate or a dielectric would narrow the gap, and make donors and acceptors shallower. A carrier spreads over the cell if its mean weight on the outer half of the atoms is over 60% of that on all. A charge that is only such a carrier isn't counted, and a method that doesn't hold a charge has no value for its levels. A defect that is positive at mid-gap acts as a donor, and one that is negative as an acceptor, while a neutral one may still be a deep trap. There two charges are given where a level lies within 0.1 eV, and a neutral defect's spread carrier counts as given up. The screening length is 2π times the in-plane polarisability. One-electron levels are Kohn–Sham eigenvalues above that method's valence band, aligned by the far atoms with no charge correction. They're among the ten bands on either side of the last filled one, less those that spread over the cell. Without spin or spin–orbit coupling each holds two electrons. HSE06's solid reservoirs have r²SCAN+rVV10's cells, which are scaled to its own minimum unless they hold layers, chains or molecules. In a limit that is rich in one of the host's elements, the monolayer sets the other's, and no further compound is considered. A method in which the monolayer is unstable against its elements has no such limits. Heights count from the bent sheet, and nearest atoms are in Å from the defect's middle, with z along the normal. Moments are Hirshfeld's. A small v is a vacancy.", "notes": ["At the charge +2, r²SCAN+rVV10 didn't hold a further hole at the defect.", "At the charge -2, r²SCAN+rVV10 didn't hold a further electron at the defect."], "host_values": {"lattice_constants_Å": {"HSE06": [4.039], "r²SCAN+rVV10": [4.007], "rev-vdW-DF2": [4.049]}, "bonds_in_HSE06_Å": {"In–Se": [2.65], "In–In": [2.8]}, "band_gap_eV": {"HSE06": 2.27, "screened hybrid": 3.18, "r²SCAN+rVV10": 2.07, "rev-vdW-DF2": 1.46, "r²SCAN+rVV10 with spin–orbit coupling": 2.05, "G₀W₀ from r²SCAN, on HSE06's structure": 3.02}, "valence_band_from_the_vacuum_eV": {"HSE06": -6.43, "screened hybrid": -6.95, "r²SCAN+rVV10": -6.27, "rev-vdW-DF2": -6.16, "r²SCAN+rVV10 with spin–orbit coupling": -6.24}, "static_screening_length_in_r²SCAN+rVV10_Å": 40.1, "carriers_trapped_by_the_perfect_sheet": {"about": "In the same cells and methods, the sheet with no defect was searched for a pair of holes or of electrons that traps itself, from joined atoms and broken bonds, and in HSE06 for a single carrier, from a few distortions. A positive depth means that they are lower trapped than in the band, and a negative one that the state is metastable. No barrier to trapping was calculated, and none of this was checked against a measurement.", "states": [{"carriers": "a hole", "structure_in_HSE06": "No bond is made or broken. The largest moment is 0.09 μB, on Se.", "transition": "(+1/0)", "above_the_valence_band_eV": {"HSE06": -0.24, "screened hybrid": 0.2}}, {"carriers": "two holes", "structure_in_HSE06": "One In lies 1.09 Å outwards from a site of In, with 3 Se at 2.52 Å. One In lies 1.09 Å outwards from a site of In, with 3 Se at 2.52 Å. Those two sites are 2.80 Å apart, one above the other.", "transition": "(+2/0)", "above_the_valence_band_eV": {"HSE06": -0.41, "screened hybrid": -0.05, "r²SCAN+rVV10": -0.74}}]}, "formation_energy_eV_per_formula_unit": {"HSE06": -1.29, "r²SCAN+rVV10": -1.2, "rev-vdW-DF2": -0.89}}, "formation_energy_when_neutral_eV": {"from hcp Be and solid In (I4/mmm)": {"HSE06": 0.97, "r²SCAN+rVV10": 0.95, "rev-vdW-DF2": 0.73}, "on the two limits": "They are lower bounds, since a guest's own compounds with the host's elements may form first, which can raise them by several eV.", "In-rich, with Be from hcp Be": {"HSE06": 0.97, "r²SCAN+rVV10": 0.95, "rev-vdW-DF2": 0.73}, "Se-rich, with Be from hcp Be": {"HSE06": -0.32, "r²SCAN+rVV10": -0.25, "rev-vdW-DF2": -0.16}}, "charge_with_the_Fermi_level_at_mid_gap": {"HSE06": "0 or -1", "screened hybrid": "0 or -1", "r²SCAN+rVV10": "0 or -1", "rev-vdW-DF2": "0"}, "charges_stable_within_the_gap": {"HSE06": [1, 0, -1], "screened hybrid": [1, 0, -1]}, "charge_transition_levels": [{"transition": "(+1/0)", "from_the_vacuum_eV": {"HSE06": -5.46, "screened hybrid": -5.62, "r²SCAN+rVV10": -5.57, "rev-vdW-DF2": -5.6, "r²SCAN+rVV10 with spin–orbit coupling": -5.57}, "above_the_valence_band_eV": {"HSE06": 0.97, "screened hybrid": 1.33, "r²SCAN+rVV10": 0.7, "rev-vdW-DF2": 0.56, "r²SCAN+rVV10 with spin–orbit coupling": 0.67}, "below_the_conduction_band_eV": {"HSE06": 1.29, "screened hybrid": 1.85, "r²SCAN+rVV10": 1.37, "rev-vdW-DF2": 0.9, "r²SCAN+rVV10 with spin–orbit coupling": 1.38}}, {"transition": "(0/-1)", "from_the_vacuum_eV": {"HSE06": -5.24, "screened hybrid": -5.26, "r²SCAN+rVV10": -5.24, "rev-vdW-DF2": -5.31, "r²SCAN+rVV10 with spin–orbit coupling": -5.23}, "above_the_valence_band_eV": {"HSE06": 1.2, "screened hybrid": 1.68, "r²SCAN+rVV10": 1.03, "rev-vdW-DF2": 0.85, "r²SCAN+rVV10 with spin–orbit coupling": 1.01}, "below_the_conduction_band_eV": {"HSE06": 1.07, "screened hybrid": 1.5, "r²SCAN+rVV10": 1.04, "rev-vdW-DF2": 0.61, "r²SCAN+rVV10 with spin–orbit coupling": 1.04}}], "agreement_of_the_methods": "HSE06, r²SCAN+rVV10 and rev-vdW-DF2 agree on the sign of the formation energy from the elements, and span 0.24 eV, or 25% of the largest. HSE06, screened hybrid, r²SCAN+rVV10 and rev-vdW-DF2 agree on its charge at mid-gap, though a level lies close to there. From the vacuum, the 4 functionals' (+1/0) levels span 0.16 eV, or 7% of HSE06's gap. From the vacuum, the 4 functionals' (0/-1) levels span 0.07 eV, or 3% of HSE06's gap.", "states": [{"charge": 1, "method": "HSE06", "net_spin_μB": 0, "structure": "One Se lies 1.09 Å from the sheet's middle plane, with 1 Be at 2.17 Å and 3 In at 2.72 and 2.93 (×2) Å. One Be lies 0.69 Å outwards and 0.32 Å sideways from a site of In, with 3 Se at 2.15 (×2) and 2.17 Å. From it, that site's other neighbours are 1 In at 3.62 Å. A site of Se is empty, and around it In–In is 4.42 Å, against 4.04 Å in the perfect sheet. Those two sites are 2.64 Å apart. The sheet bends by 0.3 Å across the cell.", "Bader_charges_e": ["Se -1.14", "Be +1.62"], "one_electron_levels_in_the_gap_eV": {"HSE06": [], "r²SCAN+rVV10 with spin–orbit coupling": ["1.93 (×2): empty"]}, "charge_correction_eV": 0.68, "nearest_atoms": ["Se -0.31 -0.18 0.97", "Be 1.31 0.75 2.08", "Se 1.09 2.81 2.66", "Se 2.98 -0.46 2.66", "In 0.72 0.42 -1.48", "In -3.09 0.77 0.95", "In -0.88 -3.06 0.95", "In 5.11 0.67 1.54", "In 3.13 4.09 1.55", "Se -2.90 -3.92 2.42", "Se -4.85 -0.55 2.42", "Se -3.00 2.81 2.57", "Se 0.94 -4.00 2.57", "In -0.95 4.03 1.43", "In 3.01 -2.84 1.43", "Se -1.12 -0.65 -2.97", "In -3.17 0.61 -1.83", "In -1.05 -3.05 -1.83"], "next_states_found": [{"higher_by_eV": {"HSE06": 0.13}, "net_spin_μB": 0, "structure": "One Be lies 0.93 Å outwards from a site of In, with 3 Se at 2.16 Å. From it, that site's other neighbours are 1 In at 4.66 Å."}]}, {"charge": 0, "method": "HSE06", "net_spin_μB": 1, "structure": "One Be lies 0.38 Å outwards from a site of In, with 3 Se at 2.20 Å. From it, that site's other neighbours are 1 In at 2.94 Å.", "largest_moments_μB": ["In 0.34", "Se 0.11", "Se 0.11", "Se 0.11", "Be 0.09", "Se 0.06", "Se 0.06"], "Bader_charges_e": ["Be +1.53"], "one_electron_levels_in_the_gap_eV": {"HSE06": ["0.02 (×2): up, filled, 66% on Se, 34% on In", "0.36: up, filled, 61% on Se, 32% on In, 7% on Be", "0.03 (×2): down, filled, 66% on Se, 34% on In", "1.41: down, empty, 51% on Se, 38% on In, 11% on Be"], "r²SCAN+rVV10 with spin–orbit coupling": ["0.02 (×4): filled", "0.33: filled", "0.95: empty"]}, "nearest_atoms": ["Be 0.00 0.00 1.75", "Se 0.00 2.10 2.38", "Se 1.82 -1.05 2.38", "Se -1.82 -1.05 2.38", "In 0.00 0.00 -1.19", "In -2.05 3.45 1.36", "In 1.96 -3.50 1.36", "In 4.00 0.04 1.36", "In 2.04 3.45 1.36", "In -4.01 0.04 1.36", "In -1.97 -3.50 1.36"]}, {"charge": -1, "method": "HSE06", "net_spin_μB": 0, "structure": "One Be lies 0.17 Å outwards from a site of In, with 3 Se at 2.28 Å and 1 In at 2.54 Å.", "Bader_charges_e": ["Be +1.53"], "one_electron_levels_in_the_gap_eV": {"HSE06": ["0.15 (×2): filled, 64% on Se, 35% on In", "0.52: filled, 61% on Se, 29% on In, 10% on Be"], "r²SCAN+rVV10 with spin–orbit coupling": ["0.14 (×4): filled", "0.54 (×2): filled"]}, "charge_correction_eV": 0.69, "nearest_atoms": ["Be 0.00 0.00 1.56", "Se 0.00 2.08 2.49", "Se 1.80 -1.04 2.49", "Se -1.80 -1.04 2.49", "In 0.00 0.00 -0.98", "In 1.97 3.40 1.36", "In -1.97 3.40 1.36", "In -1.96 -3.41 1.36", "In -3.94 0.01 1.36", "In 1.96 -3.41 1.36", "In 3.94 0.01 1.36"]}], "run_times": ["r²SCAN+rVV10 single point in our DFT code (36 atoms): 12 s on 4 vCPUs (AMD EPYC).", "r²SCAN+rVV10 rough relaxations of the search, up to eight in turn, in our DFT code, 17 runs (36 atoms): 39 to 1,410 s each on 4 vCPUs (AMD EPYC, Intel Xeon).", "relaxations with a learned potential, and not DFT (36 atoms): 9 s on one shared H100.", "relaxations with the learned potential PET-MAD, and not DFT (36 atoms): 57 s on 16 vCPUs (Intel Xeon).", "r²SCAN+rVV10 single point in our DFT code, 5 runs (144 atoms): 79 to 236 s each on 16 vCPUs (AMD EPYC, Intel Xeon).", "r²SCAN+rVV10 relaxation in our DFT code, 7 runs (144 atoms): 132 to 884 s each on 16 vCPUs (AMD EPYC, Intel Xeon).", "r²SCAN+rVV10 relaxation in our DFT code, in which at least one calculation stopped for want of memory (144 atoms): 397 s on 16 vCPUs (Intel Xeon).", "r²SCAN+rVV10 relaxation in our DFT code (144 atoms): 18 s on one H100.", "HSE06 single point in our DFT code (144 atoms): 15 s on one H200.", "HSE06 relaxation in our DFT code, 7 runs (144 atoms): 16 to 47 s each on one H100.", "HSE06 search for a lower electronic state in our DFT code, 3 runs (144 atoms): 52 to 63 s each on one H100.", "r²SCAN+rVV10 search for a lower electronic state in our DFT code, in which at least one calculation stopped for want of memory (144 atoms): 222 s on 16 vCPUs (AMD EPYC).", "r²SCAN+rVV10 search for a lower electronic state in our DFT code (144 atoms): 17 s on one H100.", "screened hybrid single point in our DFT code (144 atoms): 53 s on one H200.", "screened hybrid single point with a search for a lower electronic state in our DFT code, 3 runs (144 atoms): 71 to 160 s each on one H100.", "rev-vdW-DF2 single point in our DFT code (144 atoms): 48 s on 16 vCPUs (AMD EPYC).", "rev-vdW-DF2 relaxation with a search for a lower electronic state in our DFT code, 3 runs (144 atoms): 487 to 680 s each on 16 vCPUs (AMD EPYC, Intel Xeon).", "r²SCAN+rVV10 spin–orbit single point in our DFT code (144 atoms): 18 s on one H200.", "r²SCAN+rVV10 spin–orbit single point with a search for a lower electronic state in our DFT code, 3 runs (144 atoms): 17 to 56 s each on one H100.", "r²SCAN+rVV10 search for a lower electronic state in our DFT code, 2 runs (144 atoms): 697 to 1,641 s each on 16 vCPUs (Intel Xeon)."]}